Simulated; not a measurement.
{"series": "ZrO2 with 6 X on cation sites and 3 anion vacancies, in a cell of 32 formula units, stress-free", "what_changes": "the element X", "about": "These values are gathered from the members' own records, and the series may have further members that aren't given here. A pair of members is compared in the methods that have both. The methods disagree on it if two put it in opposite orders, each by more than any stated margin, and it's otherwise too close to tell if one is within that margin. Signs are counted likewise. A percentage is null where the mean size is within the margin. Agreement between methods doesn't show that they're right.", "quantities": [{"quantity": "the monoclinic (P2₁/c) phase's energy over the polar phase's, in meV per formula unit"}, {"quantity": "the tetragonal (P4₂/nmc) phase's energy over the polar phase's, in meV per formula unit"}, {"quantity": "the polar phase's gap, in eV", "methods_and_checks": ["DFT, from structures that the learned potential PET-MAD proposed. Each semilocal functional has its own relaxations, and any other method is a single point on those of r²SCAN+rVV10. The gap counts a defect's level. The nearest checks against measurements follow. The HSE06 gap, against a film of Hf0.5Zr0.5O2: 6% too high on 1 value (mark 10%). This met our marks."], "agreement": {"margin": 0.03, "all methods": {"on_each_pair's_order": {"agree": 90, "disagree": 2, "too_close_to_tell": 28}}, "r²SCAN against r²SCAN+rVV10": {"on_each_pair's_order": {"agree": 96, "disagree": 0, "too_close_to_tell": 24}, "mean_difference": 0.0319, "mean_absolute_difference_as_percent_of_the_mean_size": 1.0}, "PBEsol against r²SCAN+rVV10": {"on_each_pair's_order": {"agree": 95, "disagree": 0, "too_close_to_tell": 25}, "mean_difference": -0.506, "mean_absolute_difference_as_percent_of_the_mean_size": 14.3}, "HSE06 against r²SCAN+rVV10": {"on_each_pair's_order": {"disagree": 2, "too_close_to_tell": 25}, "mean_difference": 1.15, "mean_absolute_difference_as_percent_of_the_mean_size": 32.6}, "LDA against r²SCAN+rVV10": {"on_each_pair's_order": {"agree": 22, "disagree": 0}, "mean_difference": -0.559, "mean_absolute_difference_as_percent_of_the_mean_size": 16.5}}}, {"quantity": "the barrier to uniform reversal by the tetragonal structure, in meV per formula unit"}, {"quantity": "the barrier to uniform reversal across the cation planes, in meV per formula unit"}, {"quantity": "the barrier on the lowest free path found, in meV per formula unit"}, {"quantity": "the polarisation that reverses by the tetragonal structure, in μC/cm²", "methods_and_checks": ["DFT, from structures that the learned potential PET-MAD proposed. Each semilocal functional has its own relaxations, and any other method is a single point on those of r²SCAN+rVV10. The nearest checks against measurements follow, for r²SCAN+rVV10. The polarisation by the tetragonal route, against spontaneous ones inferred from Y-doped HfO2 films: 12% off on 3 values (mark 20%). This met our marks. That polarisation, against √3 times the remanent one of (111) HfO2 films with Ce, Y or Zr: 2.1 times as large on 5 values (mark 20%); the changes are 46% off; 2 of 2 go the right way. This missed our marks. A remanent value counts only the part of a film that is polar and switches."]}, {"quantity": "the polarisation that reverses across the cation planes, in μC/cm²", "methods_and_checks": ["DFT, from structures that the learned potential PET-MAD proposed. Each semilocal functional has its own relaxations, and any other method is a single point on those of r²SCAN+rVV10. The nearest checks against measurements follow, for r²SCAN+rVV10. The polarisation by the tetragonal route, against spontaneous ones inferred from Y-doped HfO2 films: 12% off on 3 values (mark 20%). This met our marks. That polarisation, against √3 times the remanent one of (111) HfO2 films with Ce, Y or Zr: 2.1 times as large on 5 values (mark 20%); the changes are 46% off; 2 of 2 go the right way. This missed our marks. A remanent value counts only the part of a film that is polar and switches."]}]}